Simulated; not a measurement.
{"material": "amorphous SiO₂/largely crystalline HfO₂ with an oxide layer of Pm", "family": "dipole layers between amorphous silica and largely crystalline hafnia", "design": {"dopant": "Pm", "codopant": null, "share": 50}, "added_cations_1e14_per_cm2": {"Pm": 7.26}, "method": "Learned potentials made this structure. NEP89 quenched the two films, and PET-MAD relaxed them, and then, with every mass set to 25 u, melted the middle of the stack at 5000 K, held it at 3200 K for 4.5 ps, cooled it to 1400 K in 9 ps and then to 100 K, and relaxed it. r²SCAN in our DFT code at 500 eV (PAW, Γ point, dipole correction) then relaxed it for up to 12 steps, towards 0.12 eV/Å. Atoms tagged 0 stayed where the potentials put them, and those tagged 2 moved as one body. The undoped stacks' and crystalline oxides' values were calculated beforehand in our DFT code, with the same PAW files. A threshold shift is the vacuum step of a blank, which is the same stack with a layer of HfO₂, less this stack's. The learned potential is poor for open 4f shells, so it melted La in place of Pm, and only the DFT relaxation tells the two apart. There Pm is trivalent, with its 4f electrons held in the core, so their levels are left out of the gap.", "check_against_measurements": "This method missed its check: for six elements, differences between mean shifts were 0.32 V off, where 0.25 was allowed and predicting no change gives 0.44. That supports a large change's direction, and not its size. The other quantities are unchecked. No measured shift was compared for Pm.", "limits": "There is no silicon channel, gate metal or fixed charge, and the layer was put at the interface by hand. The potentials have no explicit long-range electrostatics. PET-MAD's energies favour large dipoles more than r²SCAN's do, so it probably exaggerates differences between layers. The slab's free faces can set its gap. The melt's height is fixed by an assumed volume for each oxide, which the added thickness mostly repeats.", "note": "This is one small glass. Its step scatters from glass to glass by 0.6 to 1.2 V, depending on the layer, so only the mean of many is a prediction. A state's shares are as our DFT code divides it among the atoms, and another division would give other shares.", "caution": "Some of these results are doubtful; see the notes after them.", "zero_of_the_shifts": "The blank only adds HfO₂ to HfO₂, which should shift nothing, yet its vacuum step lies 0.26 ± 0.05 V from that of the stack with no layer, for an unknown cause. So the zero of these shifts is unsure by about that much, and those from the blank were mostly more negative than the measured ones.", "threshold_shift_of_all_cells_V": {"mean": -0.532, "standard_error": 0.08, "cells": 127, "mean_from_the_stack_with_no_layer": -0.267}, "r2SCAN": {"vacuum_step_hafnia_less_silica_eV": -1.245, "slab_gap_eV": 4.279, "highest_filled_state_shares": {"Si": 0.0, "O": 0.96, "Hf": 0.04, "Pm": 0.0}, "lowest_empty_state_shares": {"Si": 0.02, "O": 0.55, "Hf": 0.14, "Pm": 0.29}, "threshold_shift_V": -0.777, "largest_force_left_eV_per_angstrom": 0.328, "dopants": {"Pm": {"effective_coordination_number": 5.54, "oxygen_bond_angstrom": 2.361, "share_of_its_oxygens_on_Si": 0.5, "share_of_its_oxygens_on_Hf": 0.56}}, "Si_O_Si_bridges": 40, "oxygens_on_one_Si": 16, "O_O_bonds": 0}, "structure_from_the_learned_potentials": {"cell_angstrom": [10.5, 10.5, 29.0], "elements": "Si O O Si O O Si O O O O O O O O O O O Si Si O Si O O O O Si Si O O Si O O Si Si O Si O Si Si O O O O Si Si O O O O O O O Si Si O O O Si Si Si O O Si O O O Si O O O Si O Hf Hf O Hf O O O Hf O O Hf O O O O O O Hf Hf Hf O O O O Hf O Hf Hf O O Hf Hf O O Hf O Hf Hf O Hf O Hf O Hf O O O O O Hf O O Hf O O O Hf O O O O O O O O O O O Hf O Hf O O O O Pm O O Pm Pm O O Pm Pm Pm Pm O O O Pm O", "tags": "11011001011100100110111101100100010001010000011110010010001101101000101011122212211221222112121122221112122112222112111122112212112121122122111211111111111111111111", "positions_angstrom": [[4.971, 10.392, 11.171], [3.422, 6.653, 9.609], [6.627, 9.704, 5.205], [0.097, 3.192, 12.176], [4.978, 7.468, 20.169], [6.718, 4.893, 7.399], [4.509, 2.993, 8.112], [5.856, 2.897, 8.95], [7.6, 8.615, 7.497], [9.465, 4.079, 12.844], [10.188, 3.742, 20.275], [6.827, 8.057, 9.935], [5.556, 5.339, 5.062], [1.045, 4.351, 5.723], [4.264, 9.901, 9.736], [8.348, 3.036, 8.062], [1.243, 9.675, 5.336], [7.271, 4.575, 10.062], [3.656, 6.681, 11.2], [0.204, 8.68, 6.113], [10.301, 1.638, 12.505], [6.44, 7.843, 11.49], [5.924, 1.148, 10.899], [3.835, 0.568, 12.137], [4.457, 6.346, 7.182], [5.22, 6.743, 11.565], [1.665, 5.835, 15.844], [7.862, 9.688, 6.282], [9.864, 2.401, 6.026], [0.08, 3.364, 10.53], [4.021, 10.445, 8.222], [7.293, 3.114, 5.614], [2.915, 6.08, 5.089], [0.995, 2.34, 9.528], [3.371, 5.82, 8.244], [4.822, 3.277, 6.533], [7.117, 3.914, 8.643], [0.397, 0.836, 9.198], [1.555, 5.878, 5.978], [5.57, 3.838, 14.537], [3.652, 4.265, 8.662], [3.831, 10.454, 5.101], [1.917, 5.953, 7.56], [3.85, 1.557, 8.311], [6.113, 4.17, 6.06], [2.741, 4.631, 13.265], [9.03, 6.911, 9.063], [6.41, 5.219, 14.354], [5.713, 9.21, 12.006], [1.891, 1.73, 5.954], [5.171, 9.845, 7.24], [2.336, 2.232, 10.414], [8.015, 0.734, 6.771], [0.844, 2.901, 6.459], [1.145, 8.218, 11.722], [9.223, 9.119, 5.604], [2.683, 10.059, 7.386], [0.941, 3.118, 8.072], [0.078, 9.726, 9.155], [8.142, 8.228, 8.971], [2.395, 0.167, 5.9], [3.148, 5.237, 11.802], [0.195, 6.96, 11.979], [8.362, 2.306, 6.592], [0.994, 9.032, 10.316], [4.749, 7.971, 5.183], [0.517, 7.113, 5.721], [4.431, 6.442, 5.567], [9.012, 9.521, 9.521], [0.293, 8.938, 7.72], [5.137, 4.102, 16.082], [5.069, 9.499, 5.641], [2.634, 9.211, 18.195], [6.36, 2.109, 19.787], [8.981, 0.345, 18.777], [3.641, 9.107, 22.119], [4.758, 7.359, 22.407], [6.123, 0.356, 23.88], [9.411, 3.153, 16.294], [3.639, 5.612, 22.119], [4.756, 0.358, 22.405], [0.731, 1.257, 15.108], [7.545, 3.901, 19.897], [7.422, 9.101, 23.508], [3.641, 2.11, 22.117], [5.135, 9.333, 18.22], [8.891, 5.605, 22.119], [6.167, 2.102, 21.921], [8.566, 0.352, 23.93], [7.646, 5.28, 17.71], [0.789, 2.486, 16.566], [2.173, 9.106, 23.512], [1.002, 5.573, 19.862], [3.317, 3.859, 23.931], [10.336, 2.002, 18.343], [10.362, 5.282, 18.247], [8.566, 3.85, 23.929], [4.756, 3.86, 22.405], [8.57, 7.353, 23.936], [7.418, 2.101, 23.506], [3.726, 0.37, 18.718], [5.159, 5.81, 18.19], [7.514, 7.304, 19.657], [2.17, 2.108, 23.507], [3.889, 7.555, 18.19], [0.874, 3.858, 23.881], [8.892, 9.101, 22.118], [1.198, 9.018, 19.752], [2.188, 3.909, 19.707], [10.01, 7.353, 22.411], [10.006, 3.853, 22.406], [0.921, 9.096, 21.928], [7.421, 5.602, 23.508], [2.288, 0.386, 20.124], [6.29, 5.965, 16.267], [3.322, 7.36, 23.938], [1.179, 2.127, 19.877], [7.533, 0.293, 20.169], [2.693, 6.374, 16.974], [7.802, 1.969, 18.254], [6.169, 9.099, 21.924], [6.129, 7.353, 23.881], [6.4, 5.6, 19.786], [7.744, 9.406, 17.987], [6.124, 3.856, 23.879], [2.17, 5.608, 23.511], [10.279, 0.372, 20.335], [0.917, 2.102, 21.923], [5.054, 1.87, 18.226], [8.924, 3.754, 18.389], [6.168, 5.603, 21.923], [10.364, 7.366, 20.24], [0.918, 5.602, 21.925], [0.77, 9.188, 12.983], [5.001, 0.364, 20.312], [3.316, 0.359, 23.93], [8.89, 2.1, 22.115], [8.335, 10.076, 14.744], [0.879, 7.352, 23.886], [0.875, 0.358, 23.881], [5.058, 3.844, 20.201], [6.448, 9.047, 19.795], [2.306, 7.108, 19.543], [10.006, 0.352, 22.406], [1.606, 3.494, 12.912], [2.749, 7.853, 11.828], [7.748, 7.418, 15.852], [6.368, 2.495, 14.193], [8.668, 1.919, 14.356], [1.708, 4.199, 16.196], [2.367, 5.762, 14.319], [4.5, 2.776, 11.228], [9.224, 7.318, 17.83], [0.298, 6.69, 15.697], [5.096, 7.564, 16.317], [3.787, 3.864, 17.976], [9.026, 5.662, 10.937], [9.357, 7.958, 14.042], [1.781, 0.696, 13.14], [10.388, 9.346, 18.281], [2.352, 1.837, 17.916], [4.111, 3.758, 13.631], [6.507, 9.438, 16.042], [7.731, 7.389, 12.337]]}, "structure_after_r2SCAN": {"cell_angstrom": [10.5, 10.5, 29.0], "elements": "Si O O Si O O Si O O O O O O O O O O O Si Si O Si O O O O Si Si O O Si O O Si Si O Si O Si Si O O O O Si Si O O O O O O O Si Si O O O Si Si Si O O Si O O O Si O O O Si O Hf Hf O Hf O O O Hf O O Hf O O O O O O Hf Hf Hf O O O O Hf O Hf Hf O O Hf Hf O O Hf O Hf Hf O Hf O Hf O Hf O O O O O Hf O O Hf O O O Hf O O O O O O O O O O O Hf O Hf O O O O Pm O O Pm Pm O O Pm Pm Pm Pm O O O Pm O", "tags": "11011001011100100110111101100100010001010000011110010010001101101000101011122212211221222112121122221112122112222112111122112212112121122122111211111111111111111111", "positions_angstrom": [[5.056, 10.367, 11.119], [3.418, 6.755, 9.53], [6.627, 9.704, 5.205], [-0.157, 3.16, 12.031], [4.82, 7.404, 19.58], [6.718, 4.893, 7.399], [4.509, 2.993, 8.112], [5.859, 2.882, 8.945], [7.6, 8.615, 7.497], [9.123, 3.995, 12.611], [10.047, 3.633, 19.671], [6.754, 8.077, 9.893], [5.556, 5.339, 5.062], [1.045, 4.351, 5.723], [4.265, 9.89, 9.732], [8.348, 3.036, 8.062], [1.243, 9.675, 5.336], [7.218, 4.539, 10.089], [3.592, 6.666, 11.12], [0.204, 8.68, 6.113], [10.088, 1.608, 12.385], [6.37, 7.786, 11.432], [6.138, 0.998, 10.805], [3.995, 0.669, 12.065], [4.457, 6.346, 7.182], [5.151, 6.701, 11.498], [1.449, 5.792, 15.482], [7.862, 9.688, 6.282], [9.864, 2.401, 6.026], [-0.072, 3.352, 10.4], [4.021, 10.445, 8.222], [7.293, 3.114, 5.614], [2.915, 6.08, 5.089], [0.929, 2.323, 9.505], [3.371, 5.82, 8.244], [4.822, 3.277, 6.533], [7.117, 3.914, 8.643], [0.309, 0.834, 9.139], [1.555, 5.878, 5.978], [5.313, 3.872, 14.079], [3.652, 4.265, 8.662], [3.831, 10.454, 5.101], [1.917, 5.953, 7.56], [3.85, 1.557, 8.311], [6.113, 4.17, 6.06], [2.501, 4.605, 12.97], [8.942, 6.862, 9.055], [5.996, 5.309, 13.873], [5.671, 9.144, 12.013], [1.891, 1.73, 5.954], [5.171, 9.845, 7.24], [2.202, 2.13, 10.475], [8.015, 0.734, 6.771], [0.844, 2.901, 6.459], [1.104, 8.208, 11.669], [9.223, 9.119, 5.604], [2.683, 10.059, 7.386], [0.941, 3.118, 8.072], [0.044, 9.724, 9.135], [8.102, 8.206, 8.971], [2.395, 0.167, 5.9], [3.018, 5.194, 11.548], [0.086, 6.995, 11.892], [8.362, 2.306, 6.592], [1.017, 9.08, 10.284], [4.749, 7.971, 5.183], [0.517, 7.113, 5.721], [4.431, 6.442, 5.567], [9.0, 9.466, 9.549], [0.293, 8.938, 7.72], [5.202, 3.867, 15.678], [5.069, 9.499, 5.641], [2.489, 9.123, 17.64], [6.225, 2.006, 19.193], [8.849, 0.252, 18.177], [3.481, 9.013, 21.522], [4.598, 7.265, 21.811], [5.963, 0.262, 23.283], [9.315, 2.827, 15.581], [3.479, 5.518, 21.523], [4.596, 0.264, 21.808], [1.439, 1.135, 14.65], [7.428, 3.782, 19.334], [7.262, 9.007, 22.912], [3.481, 2.016, 21.521], [4.996, 9.281, 17.629], [8.731, 5.511, 21.523], [6.007, 2.008, 21.325], [8.406, 0.258, 23.334], [7.534, 5.182, 17.192], [0.756, 2.335, 15.944], [2.013, 9.012, 22.916], [0.888, 5.521, 19.268], [3.157, 3.766, 23.335], [10.216, 1.897, 17.732], [10.195, 5.215, 17.692], [8.406, 3.756, 23.333], [4.596, 3.767, 21.809], [8.411, 7.26, 23.34], [7.258, 2.007, 22.909], [3.564, 0.299, 18.14], [5.012, 5.693, 17.642], [7.344, 7.202, 19.101], [2.01, 2.014, 22.911], [3.741, 7.478, 17.698], [0.714, 3.764, 23.285], [8.733, 9.007, 21.522], [1.033, 8.952, 19.165], [2.06, 3.863, 19.132], [9.85, 7.259, 21.814], [9.846, 3.759, 21.81], [0.762, 9.003, 21.332], [7.261, 5.508, 22.912], [2.136, 0.306, 19.551], [6.149, 5.909, 15.791], [3.162, 7.266, 23.342], [1.045, 2.066, 19.275], [7.399, 0.219, 19.585], [2.5, 6.228, 16.636], [7.665, 1.883, 17.668], [6.009, 9.006, 21.328], [5.969, 7.26, 23.285], [6.279, 5.468, 19.209], [7.594, 9.28, 17.475], [5.964, 3.762, 23.283], [2.01, 5.515, 22.915], [10.129, 0.273, 19.733], [0.757, 2.008, 21.327], [4.899, 1.802, 17.673], [8.812, 3.643, 17.832], [6.008, 5.51, 21.327], [10.178, 7.277, 19.633], [0.759, 5.508, 21.329], [0.726, 9.23, 12.875], [4.856, 0.26, 19.723], [3.157, 0.266, 23.333], [8.73, 2.007, 21.519], [8.127, 10.106, 14.353], [0.719, 7.259, 23.29], [0.715, 0.264, 23.284], [4.913, 3.754, 19.594], [6.299, 8.979, 19.221], [2.156, 7.094, 19.089], [9.847, 0.258, 21.81], [1.288, 3.564, 12.737], [2.694, 7.822, 11.791], [7.627, 7.344, 15.416], [6.12, 2.712, 13.28], [8.281, 1.867, 13.823], [1.503, 4.146, 15.772], [2.183, 5.788, 13.989], [4.889, 2.719, 11.246], [9.027, 7.205, 17.408], [0.104, 6.698, 15.351], [4.919, 7.463, 15.82], [3.673, 3.761, 17.474], [8.925, 5.694, 10.926], [9.319, 8.083, 13.8], [1.755, 0.727, 12.516], [10.223, 9.225, 17.673], [2.24, 1.819, 17.418], [3.804, 3.677, 13.378], [6.369, 9.244, 15.596], [7.698, 7.316, 12.228]]}, "notes_on_the_results": {"known_limit": "Where our DFT code holds a lanthanide's 4f shell in the core, it uses pslibrary's PAW files with an added f projector. That projector was set by agreement with VASP, so a repeat in VASP isn't wholly independent. "}, "run_times": ["melt and quench of 2 cells with the learned potential PET-MAD, 64 runs (164 atoms): 2,072 to 5,028 s each on 4 vCPUs (AMD EPYC, Intel Xeon).", "r²SCAN relaxation in our DFT code, 128 runs (164 atoms): 156 to 1,005 s each on 16 vCPUs (AMD EPYC, Intel Xeon).", "HSE06 single point in our DFT code, 4 runs (164 atoms): 430 to 716 s each on 16 vCPUs (AMD EPYC, Intel Xeon)."]}